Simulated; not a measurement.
{"formula": "BaCo(PO4)F", "space_group": "P2_12_12_1", "property": "Bader charges", "method": {"name": "r²SCAN+U (U = 2.3 eV on Co), with Bader's analysis of the density", "program": "our DFT code", "known_error": "In our tests on over 100 crystals, our DFT code's and VASP's mean charges of an element differed by 0.01 e in the median, and by about 0.3 e at most, in perchlorates, where our DFT code's match a calculation with all the electrons."}, "notes": ["A Bader charge is not an oxidation state: in a salt it's usually smaller, and in an alloy it also counts how the atoms share the space.", "Our own script averages the atoms' charges, and gives any maximum of the density on a bond between two like atoms of a non-metal or metalloid to those atoms.", "The remaining notes are on the crystal's structure and ground state.", "In our tests on oxides, the gap in r²SCAN with a U missed measured ones by 0.5 eV on average, and was about as often too wide as too narrow.", "r²SCAN+U can choose the wrong magnetic order, or give one to a crystal that really has none."], "structure": {"cell": {"a": 4.822, "b": 9.057, "c": 9.695}, "sites": [["Ba", "4a", 0.0166, 0.2395, 0.3101], ["Co", "4a", 0.0232, 0.4496, 0.9129], ["P", "4a", 0.0361, 0.0768, 0.9049], ["O", "4a", 0.0452, 0.7368, 0.6288], ["O", "4a", 0.0499, 0.5361, 0.4457], ["O", "4a", 0.0989, 0.4743, 0.7017], ["O", "4a", 0.1447, 0.9411, 0.3947], ["F", "4a", 0.0192, 0.1717, 0.5753]], "relaxed_in": "r²SCAN+U (U = 2.3 eV on Co)", "starting_structure": "a measured one from the Crystallography Open Database"}, "values": {"mean_charges_e": {"Ba": 1.71, "Co": 1.45, "P": 3.87, "O": -1.55, "F": -0.83}, "mean_basin_volumes_Å3": {"Ba": 23.1, "Co": 9.9, "P": 2.8, "O": 14.2, "F": 13.5}}, "ground_state": {"method": "r²SCAN+U", "program": "our DFT code", "energy_above_hull_meV_per_atom": 0, "magnetic_order": "antiferromagnetic"}, "run_times": {"this_property": ["Our DFT code, r²SCAN+U single point with Bader charges (64 atoms, 48 k-points, spin-polarised): 4.1 min on 16 vCPUs (AMD EPYC)."]}}